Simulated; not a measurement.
{"formula": "Ni19Ge12", "space_group": "C2", "property": "surface energy and work function", "of": {"face": "(1 1 0)", "terminations": ["NiGe2, with Ni6Ge2 at 0.20 Å beneath it as cut", "Ni6Ge2, with 2 Ge at 0.18 Å beneath it as cut"]}, "method": {"name": "r²SCAN on a slab", "program": "dft", "known_error": "In our r²SCAN tests, work functions were 0.2 eV too low on average and up to 0.7 (37 faces of 16 crystals), and five elements' mean surface energies within 21% of measurement; compounds' are untested."}, "notes": ["The slab has no spin, so any moment that Ni would take up at the face is left out.", "The surface stress is rough: in our test on one face of a metal, it went from 0.8 to 1.9 N/m with the mesh and the thickness.", "The cut breaks 31.6 Ni–Ge (2.32 to 2.86 Å) and 15.1 Ni–Ni (2.52 to 2.65 Å) bonds per nm², for the two new faces together.", "The slab's two sides differ, so its energy and stress are their means, and any pair of numbers is in the order of the terminations.", "The slab is bare and stoichiometric. A learned potential (PET-OMat) chose its cut and starting positions, from which r²SCAN relaxed it, with its middle held. A reconstruction may have been missed, and no other thickness was tried."], "structure": {"cell": {"a": 11.53, "b": 6.644, "c": 9.98, "beta": 90.02}, "sites": [["Ni", "2a", 0, 0, 0], ["Ni", "4c", -0.0007, 0.3291, 0.2417], ["Ni", "4c", 0.0046, 0.67, 0.626], ["Ni", "4c", 0.0126, 0.6636, 0.8773], ["Ni", "4c", 0.1591, 0.1526, 0.6257], ["Ni", "4c", 0.1602, 0.161, 0.374], ["Ni", "4c", 0.1658, 0.8267, 0.2478], ["Ni", "4c", 0.1702, 0.4976, 0.4995], ["Ni", "4c", 0.172, 0.1479, 0.8768], ["Ni", "4c", 0.1778, 0.1732, 0.1238], ["Ge", "2a", 0, 0.35, 0], ["Ge", "2b", 0, 0.3075, 0.5], ["Ge", "4c", 0.0154, 0.9795, 0.7524], ["Ge", "4c", 0.1492, 0.8449, 0.4979], ["Ge", "4c", 0.1683, 0.5241, 0.7478], ["Ge", "4c", 0.1754, 0.8233, 0.0041], ["Ge", "4c", 0.1817, 0.4791, 0.2518]], "relaxed_in": "r²SCAN", "starting_structure": "a calculated one from the Materials Project", "slab": {"atoms": 62, "thickness_A": 11.5, "surface_cell": {"a": 6.65, "b": 9.98, "gamma": 90.0}}}, "values": {"mean_surface_energy_J_per_m2": 1.5, "work_function_eV": [4.91, 4.91], "mean_tensile_surface_stress_averaged_over_directions_N_per_m": 2.7, "outer_atoms_move_out_from_slab_middle_A": [{"Ge": 0.05, "Ni": -0.27}, {"Ni": {"least": -0.19, "greatest": 0.03}, "Ge": {"least": 0.06, "greatest": 0.17}}]}, "ground_state": {"method": "r²SCAN", "program": "dft", "energy_above_hull_meV_per_atom": 1, "magnetic_order": "none"}, "notes_on_the_results": {"notes": ["Another cut of this face gives 1.48 J/m², as the mean of its two sides."]}, "run_times": {"this_property": ["The learned potential PET-OMat, first guess at the structure, which DFT may not use (31 atoms): 9 s on 4 vCPUs (Intel Xeon).", "The learned potential PET-OMat, screening and relaxations of candidate slabs, 3 runs (at most 112 atoms): from 39 s (1 face) to 4.0 min (11 faces) on 16 vCPUs (AMD EPYC), summing to 5.5 min.", "r²SCAN relaxation in a fixed cell (62 atoms, 24 k-points, cell with vacuum, 6 steps): 4.2 min on 16 vCPUs (AMD EPYC).", "r²SCAN relaxation in a fixed cell (62 atoms, 24 k-points, cell with vacuum, 5 steps): 8 s on one H100 GPU.", "r²SCAN single point (62 atoms, 54 k-points, cell with vacuum): 5.7 min on 16 vCPUs (Intel Xeon).", "r²SCAN single point, 3 runs: from 8 s (62 atoms, 54 k-points, cell with vacuum) to 10 s (31 atoms, 648 k-points) on one H100 GPU, summing to 27 s.", "r²SCAN relaxation in a fixed cell, 3 runs (62 atoms, cell with vacuum): from 2.4 min (24 k-points, 4 steps) to 3.6 min (36 k-points, 5 steps) on 16 vCPUs (AMD EPYC), summing to 9.2 min.", "r²SCAN single point, 4 runs: from 1.9 min (31 atoms, 567 k-points) to 4.5 min (62 atoms, 81 k-points, cell with vacuum) on 16 vCPUs (AMD EPYC), summing to 12 min.", "Together these used 9.8 vCPU-hours and 35 s of an H100.", "These runs were for 5 cuts of its faces together."]}}